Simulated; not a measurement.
{"formula": "Sr3GdSb3", "space_group": "Cc", "property": "electric field gradients and quadrupole couplings", "method": {"name": "r²SCAN+rVV10", "program": "dft", "known_error": "In our tests on 74 crystals, none a known magnet or with a U, 83 quadrupole couplings lay typically 10% from the measured ones, but small ones can be far off, and in four salts with nearly degenerate d orbitals Fe's Mössbauer splittings were mostly 1.6 to 3 times too large."}, "notes": ["The gradients are for atoms at rest. Vzz is the tensor's principal value of largest size. A coupling is the size of eQVzz/h, for the isotope's tabulated quadrupole moment Q (Stone, IAEA, INDC(NDS)-0833, 2021). A site's number counts its element's sites in the structure's order.", "Spin–orbit coupling is left out, which can move the gradients at and beside Gd and Sb. In our tests it moved some heavy elements' by next to nothing, and Bi's in Bi₂Se₃ by over half.", "The gradient at Gd is less sure than the known error says: in our tests on three metals, Gd's was 0.4 to 1.6 times the measured one.", "The gradients are those of the magnetic state, whose order, uneven filling of the orbitals or slight distortion can give a site a gradient or an asymmetry that the structure's symmetry forbids. Where it makes a site's atoms differ, the largest is given. An NQR line leaves out the hyperfine field of that order, which would split it.", "The remaining notes are on the crystal's structure and ground state.", "Without spin–orbit coupling, a narrow gap in r²SCAN+rVV10 of a compound of Sb, Te, Hg or Tl can be too wide as well as too narrow.", "With spin–orbit coupling a gap in r²SCAN+rVV10 is usually too narrow, so it needn't be nearer the real one than the gap without.", "r²SCAN+rVV10 can choose the wrong magnetic order, or give one to a crystal that really has none."], "caution": "Some of these results are doubtful; see the notes after them.", "values": {"sites": {"Sr1": {"Vzz_1e21_V_per_m2": -1.94, "asymmetry": 0.88, "isotope": "87Sr", "quadrupole_coupling_size_MHz": 14.3, "highest_NQR_line_MHz": 2.23}, "Sr2": {"Vzz_1e21_V_per_m2": -1.97, "asymmetry": 0.9, "isotope": "87Sr", "quadrupole_coupling_size_MHz": 14.5, "highest_NQR_line_MHz": 2.25}, "Sr3": {"Vzz_1e21_V_per_m2": -2.33, "asymmetry": 0.87, "isotope": "87Sr", "quadrupole_coupling_size_MHz": 17.2, "highest_NQR_line_MHz": 2.69}, "Gd": {"Vzz_1e21_V_per_m2": -3.62, "asymmetry": 0.42, "isotope": "155Gd", "quadrupole_coupling_size_MHz": 111, "highest_NQR_line_MHz": 57.2}, "Sb1": {"Vzz_1e21_V_per_m2": 7.38, "asymmetry": 0.25, "Vzz_axis": "at 84° to its shortest bond (to Gd)", "isotope": "121Sb", "quadrupole_coupling_size_MHz": 96.9, "highest_NQR_line_MHz": 28.7}, "Sb2": {"Vzz_1e21_V_per_m2": 4.18, "asymmetry": 0.06, "Vzz_axis": "at 78° to its shortest bond (to Gd)", "isotope": "121Sb", "quadrupole_coupling_size_MHz": 54.9, "highest_NQR_line_MHz": 16.5}, "Sb3": {"Vzz_1e21_V_per_m2": 10.6, "asymmetry": 0.1, "Vzz_axis": "at 85° to its shortest bond (to Sr)", "isotope": "121Sb", "quadrupole_coupling_size_MHz": 139, "highest_NQR_line_MHz": 41.7}}}, "structure": {"cell": {"a": 9.779, "b": 13.711, "c": 8.469, "beta": 124.89}, "sites": [["Sr", "4a", 0, 0.0005, 0], ["Sr", "4a", 0.1027, 0.2484, 0.2142], ["Sr", "4a", 0.3127, 0.181, 0.8472], ["Gd", "4a", 0.0655, 0.429, 0.8516], ["Sb", "4a", 0.2353, 0.3851, 0.6016], ["Sb", "4a", 0.3259, 0.0585, 0.4872], ["Sb", "4a", 0.4267, 0.3091, 0.2232]], "relaxed_in": "r²SCAN+rVV10", "starting_structure": "a guess, made by putting other elements into another crystal's structure, and relaxing or resizing it with learned potentials"}, "ground_state": {"method": "r²SCAN+rVV10", "program": "dft", "energy_above_hull_meV_per_atom": 0, "magnetic_order": "antiferromagnetic"}, "notes_on_the_results": {"notes": ["By Löwdin's projections, Sb1's p orbital along the axis of Vzz holds 1.30 electrons, and the two across it 1.34 each on average; Sb2's p orbital along the axis of Vzz holds 1.32 electrons, and the two across it 1.33 each on average; Sb3's p orbital along the axis of Vzz holds 1.28 electrons, and the two across it 1.36 each on average. These counts move charge from anions to cations, so they compare only between sites with like neighbours, and to about 0.03 electron. In our tests an imbalance of under 0.2 electron followed the gradient poorly.", "Where the asymmetry is near 1, Vzz's sign and axis say little."]}, "run_times": {"this_property": ["r²SCAN+rVV10 single point with electric field gradients (14 atoms, 90 k-points, spin-polarised): 2.0 min on 16 vCPUs (Intel Xeon).", "r²SCAN+rVV10 single point (14 atoms, 90 k-points, spin-polarised): 80 s on 16 vCPUs (AMD EPYC).", "Together these used 54 vCPU-minutes."]}}